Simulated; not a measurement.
{"formula": "Ni2Cu3Zn4", "space_group": "C2/m", "property": "plasma frequency and Fermi velocity", "method": {"name": "r²SCAN", "program": "The DFT code and BoltzTraP2 26.3.1", "known_error": "In our tests on 28 metals, its plasma frequencies missed the measured ones by 13% in the median and were mostly too high, most of all in the magnets Fe and FeSn, at 1.7 and 2.6 times the measured."}, "notes": ["BoltzTraP2 interpolated the bands from 1418 irreducible k-points. The sums over the Fermi surface are at 300 K, without spin–orbit coupling. The plasma frequency is Drude's, unscreened. All electrons are taken to have one mean free path λ, which isn't calculated. Correlations that make electrons heavier are left out."], "values": {"plasma_frequency_eV": 6.63, "rms_fermi_velocity_1e5_m_per_s": 8.31, "resistivity_times_mean_free_path_1e-16_ohm_m2": 9.76, "lowest_plasma_frequency_eV": 5.6, "highest_plasma_frequency_eV": 7.53, "resistivity_times_mean_free_path_along_best_axis_1e-16_ohm_m2": 7.89, "resistivity_times_mean_free_path_along_worst_axis_1e-16_ohm_m2": 12.7}, "structure": {"cell": {"a": 7.747, "b": 3.734, "c": 7.633, "beta": 103.27}, "sites": [["Ni", "4i", 0.3342, 0, 0.7811], ["Cu", "2a", 0, 0, 0], ["Cu", "4i", 0.3323, 0, 0.4422], ["Zn", "4i", 0.0057, 0, 0.3333], ["Zn", "4i", 0.3339, 0, 0.1125]], "relaxed_in": "r²SCAN", "starting_structure": "a calculated one from the Alexandria database"}, "ground_state": {"method": "r²SCAN", "program": "dft", "energy_above_hull_meV_per_atom": 22, "magnetic_order": "none"}, "notes_on_the_results": {"notes": ["The plasma frequency is 7.53 eV at 5° from a, 6.61 along b and 5.60 at 5° from the normal to the ab plane, with a root mean square of 6.63. On their own k-mesh, these sums have 0.29 states per eV and atom at the Fermi level.", "The resistivity times λ is 7.89 × 10⁻¹⁶ Ω m² at 5° from a, 9.82 along b and 12.7 at 5° from the normal to the ab plane, with a harmonic mean of 9.76."]}, "run_times": {"this_property": ["r²SCAN single point with band energies, 6 runs (9 atoms, 450 k-points): from 11 s (bands at 209 k-points) to 18 s (bands at 709 k-points) on 16 vCPUs (AMD EPYC), summing to 95 s.", "BoltzTraP2, band interpolation and Boltzmann transport, 3 runs (9 atoms): from 11 s (5 bands, 209 irreducible k-points) to 17 s (6 bands, 1,418 irreducible k-points) on 4 vCPUs (AMD EPYC), summing to 40 s.", "Together these used 28 vCPU-minutes."]}}